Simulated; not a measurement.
{"formula": "Cu2AuGaSe4", "space_group": "I-42m", "property": "relaxed structure and formation energy", "method": {"name": "r²SCAN", "program": "dft", "known_error": "On compounds other than oxides and halides in our tests, it missed measured formation enthalpies by 0.06 eV per atom and volumes by 1.6% on average. Its competing phases and elements may have used any of our builds. Put on one zero, their energies agreed within 0.13 meV per atom in nine of ten, but about one magnetic run in fifty ended in another state."}, "notes": ["A learned potential took the relaxation's first steps, and DFT finished it. No distortion of lower symmetry was looked for, except any that an order of spins or orbitals brings, so the crystal may be unstable against one.", "The values with spin–orbit coupling rest on a further run, with no atom moved. All the others leave it out.", "The hull is built from a list of measured and predicted phases of these elements, in the same method. Most of those were relaxed by a learned potential and then loosely by DFT, which in a few left the potential's cell as it was.", "In our tests the cohesive energies of 22 transition metals missed by 0.4 eV per atom on average, and a compound carries its elements' errors in proportion.", "The states at the Fermi level are averaged over about 0.1 eV.", "The formation energy is relative to fcc Cu, fcc Au, α-Ga and trigonal Se.", "Our list of phases has no other structure of this formula, so none was compared."], "structure": {"cell": {"a": 5.674, "c": 11.041}, "sites": [["Cu", "4d", 0, 0.5, 0.25], ["Au", "2a", 0, 0, 0], ["Ga", "2b", 0, 0, 0.5], ["Se", "8i", 0.2399, 0.2399, 0.3665]], "relaxed_in": "r²SCAN", "before_relaxation": {"source": "a calculated one from the Alexandria database", "space_group": "I-42m", "cell": {"a": 5.739, "c": 11.179}, "sites": [["Cu", "4d", 0, 0.5, 0.25], ["Au", "2a", 0, 0, 0], ["Ga", "2b", 0, 0, 0.5], ["Se", "8i", 0.2408, 0.2408, 0.3661]]}}, "values": {"formation_energy_eV_per_atom": -0.304, "energy_above_hull_meV_per_atom": 76, "cohesive_energy_eV_per_atom": 3.32, "band_gap_eV": 0.0, "states_at_fermi_level_per_eV_per_atom": 0.71, "unenhanced_sommerfeld_coefficient_mJ_per_K2_per_mol_of_atoms": 1.68, "density_g_per_cm3": 6.63, "volume_Å3_per_atom": 22.22, "magnetic_order": "none", "formation_energy_with_spin_orbit_eV_per_atom": -0.303, "band_gap_with_spin_orbit_eV": 0.0, "states_at_fermi_level_with_spin_orbit_per_eV_per_atom": 0.71, "dimensions_of_bonding": 3, "is_polar": false, "nearest_neighbours_Å": {"Cu–Se": 2.38, "Ga–Se": 2.42, "Au–Se": 2.55}, "neighbours": {"Cu": "4 Se at 2.38 Å [CuSe₄ tetrahedron, angles 107 to 115°]", "Au": "4 Se at 2.55 Å [AuSe₄ tetrahedron]", "Ga": "4 Se at 2.42 Å [GaSe₄ tetrahedron, angles 105 to 112°]", "Se": "2 Cu at 2.38 Å, 1 Ga at 2.42 Å and 1 Au at 2.55 Å"}, "shortest_distances_of_other_pairs_Å": {"Cu–Au": 3.96, "Cu–Ga": 3.96}, "lowest_mixture_of_other_formulas": [{"formula": "Cu2GaSe3", "space_group": "Cc", "share_of_atoms": 0.75, "formation_energy_eV_per_atom": -0.463, "structure_is_from": "OQMD"}, {"formula": "AuSe", "space_group": "C2/m", "share_of_atoms": 0.25, "formation_energy_eV_per_atom": -0.132, "structure_is_from": "the Materials Project"}], "energy_above_that_mixture_meV_per_atom": 76}, "notes_on_the_results": {"notes": ["Through its 4 Se, Cu shares corners with 4 Cu (Cu–Se–Cu 115°), 4 Au and 4 Ga. Through its 4 Se, Au shares corners with 8 Cu and 4 Ga. Through its 4 Se, Ga shares corners with 8 Cu and 4 Au.", "No lower state came from starting with parallel or opposed spins. The first, coarse run had moments, which died in the relaxation."]}, "run_times": {"relaxation_and_ground_state": ["The learned potential PET-MAD, first guess at the structure, which DFT may not use (8 atoms): 8 s on 4 vCPUs (Intel Xeon).", "r²SCAN single point, 10 runs: from 11 s (8 atoms, 200 k-points, light settings) to 45 s (16 atoms, 100 k-points, spin-polarised, light settings) on 4 vCPUs (AMD EPYC), summing to 4.0 min.", "r²SCAN single point, 2 runs (16 atoms, 108 k-points, spin-polarised, light settings): 21 to 24 s each on 16 vCPUs (AMD EPYC).", "r²SCAN relaxation, 2 runs (8 atoms, 200 k-points, spin-polarised, 5 steps): 14 to 17 s each on 16 vCPUs (AMD EPYC).", "r²SCAN single point with band energies (8 atoms, 245 k-points, bands at 114 k-points): 33 s on 4 vCPUs (AMD EPYC).", "r²SCAN single point with density of states (8 atoms, 5×5×5 k-mesh, 10×10×10 k-mesh for the density of states): 20 s on 4 vCPUs (AMD EPYC).", "r²SCAN+SOC single point with density of states (8 atoms, 5×5×5 k-mesh, 10×10×10 k-mesh for the density of states): 23 s on 16 vCPUs (AMD EPYC).", "Together these used 47 vCPU-minutes."]}}